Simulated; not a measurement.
{"formula": "YRh2Sn", "space_group": "Fm-3m", "property": "Bader charges", "method": {"name": "r²SCAN, with Bader's analysis of the density", "program": "our DFT code", "known_error": "In our tests on over 100 crystals, our DFT code's and VASP's mean charges of an element differed by 0.01 e in the median, and by about 0.3 e at most, in perchlorates, where our DFT code's match a calculation with all the electrons."}, "notes": ["A Bader charge is not an oxidation state: in a salt it's usually smaller, and in an alloy it also counts how the atoms share the space.", "Our own script averages the atoms' charges, and gives any maximum of the density on a bond between two like atoms of a non-metal or metalloid to those atoms.", "Electrons between the atoms, as in an electride, count as an atom's unless the density has a maximum there.", "The values leave out spin–orbit coupling.", "The remaining notes are on the crystal's structure and ground state.", "The magnetic orders were compared without spin–orbit coupling, which is strong on Rh, and can change which is lowest."], "caution": "The crystal's structure or ground state is in some doubt; see the notes after the results.", "structure": {"cell": {"a": 6.613}, "sites": [["Y", "4a", 0, 0, 0], ["Rh", "8c", 0.25, 0.25, 0.25], ["Sn", "4b", 0.5, 0.5, 0.5]], "relaxed_in": "r²SCAN", "starting_structure": "a calculated one from the Materials Project"}, "values": {"mean_charges_e": {"Y": 1.65, "Rh": -0.94, "Sn": 0.24}, "mean_basin_volumes_Å3": {"Y": 13.2, "Rh": 20.1, "Sn": 18.9}}, "ground_state": {"method": "r²SCAN", "program": "our DFT code", "energy_above_hull_meV_per_atom": 4, "magnetic_order": "ferromagnetic"}, "notes_on_the_results": {"notes": ["The remaining notes are on the crystal's structure and ground state.", "DFT often gives a metal weak moments that the real one lacks, so this one's may not be real."]}, "run_times": {"this_property": ["Our DFT code, r²SCAN single point with Bader charges (4 atoms, 14×14×14 k-mesh, spin-polarised): 28 s on 4 vCPUs (AMD EPYC)."]}}